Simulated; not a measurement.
{"formula": "Y4RhBr5", "space_group": "C2/m", "property": "relaxed structure and formation energy", "method": {"name": "r²SCAN+rVV10", "program": "dft"}, "notes": ["A learned potential took the relaxation's first steps, and DFT finished it. No distortion of lower symmetry was looked for, except any that an order of spins or orbitals brings, so the crystal may be unstable against one.", "In our tests the cohesive energies of 22 transition metals missed by 0.4 eV per atom on average, and a compound carries its elements' errors in proportion.", "A label such as Y1 counts that element's sites, in the structure's order.", "The formation energy is relative to hcp Y (ferromagnetic in r²SCAN+rVV10, unlike the real metal; the moments lower that metal by about 40 meV per Y atom), fcc Rh and solid Br₂.", "Our list of phases has no other structure of this formula, so none was compared.", "Without a U, r²SCAN+rVV10 can turn an insulating oxide or halide with moments into a metal.", "r²SCAN+rVV10 can give a metal moments that are too large, or that the real one lacks, and can choose the wrong order."], "caution": "Some of these results are doubtful; see the notes after them.", "values": {"formation_energy_eV_per_atom": -1.643, "energy_above_hull_meV_per_atom": 15, "cohesive_energy_eV_per_atom": 4.7, "band_gap_eV": 0.0, "states_at_fermi_level_per_eV_per_atom": 0.17, "unenhanced_sommerfeld_coefficient_mJ_per_K2_per_mol_of_atoms": 0.4, "density_g_per_cm3": 4.86, "volume_Å3_per_atom": 29.35, "magnetic_order": "ferrimagnetic", "kind_of_order_is_decided_in_this_method": false, "net_moment_μB_per_formula_unit": 0.03, "dimensions_of_bonding": 3, "is_polar": false, "nearest_neighbours_Å": {"Y–Rh": 2.66, "Y–Br": 2.9}, "neighbours": {"Y1": "1 Rh at 2.66 Å and 5 Br (2 at 2.90, 2 at 2.98 and 1 at 3.07 Å)", "Y2": "2 Rh at 2.70 Å (94° apart) and 4 Br (1 at 3.03, 2 at 3.08 and 1 at 3.18 Å)", "Rh": "6 Y (2 at 2.66 and 4 at 2.70 Å) [octahedron, angles 86 to 94°]", "Br1": "4 Y at 3.08 Å", "Br2": "4 Y (2 at 2.98, 1 at 3.07 and 1 at 3.18 Å)", "Br3": "3 Y (2 at 2.90 and 1 at 3.03 Å)"}, "shortest_distances_of_other_pairs_Å": {"Y–Y": 3.67, "Rh–Rh": 3.96}, "lowest_mixture_of_other_formulas": [{"formula": "Y4RhBr6", "space_group": "C2/c", "share_of_atoms": 0.807, "formation_energy_eV_per_atom": -1.771, "structure_is_by_analogy": true}, {"formula": "Y2Br3", "space_group": "C2/m", "share_of_atoms": 0.1, "formation_energy_eV_per_atom": -1.764, "structure_is_from": "the Materials Project"}, {"formula": "Y5Rh2", "space_group": "C2/c", "share_of_atoms": 0.093, "formation_energy_eV_per_atom": -0.567, "structure_is_by_analogy": true}], "energy_above_that_mixture_meV_per_atom": 15}, "structure": {"cell": {"a": 18.239, "b": 3.959, "c": 8.377, "beta": 104}, "sites": [["Y", "4i", 0.1501, 0, 0.0839], ["Y", "4i", 0.4976, 0, 0.78], ["Rh", "2a", 0, 0, 0], ["Br", "2c", 0, 0, 0.5], ["Br", "4i", 0.3233, 0, 0.1617], ["Br", "4i", 0.3273, 0, 0.6554]], "relaxed_in": "r²SCAN+rVV10", "before_relaxation": {"source": "a calculated one from the Alexandria database", "space_group": "C2/m", "cell": {"a": 18.898, "b": 3.972, "c": 8.545, "beta": 102.44}, "sites": [["Y", "4i", 0.1485, 0, 0.0772], ["Y", "4i", 0.4964, 0, 0.7839], ["Rh", "2a", 0, 0, 0], ["Br", "2c", 0, 0, 0.5], ["Br", "4i", 0.3197, 0, 0.1561], ["Br", "4i", 0.3304, 0, 0.6679]]}}, "notes_on_the_results": {"notes": ["The hull is built from a list of measured and predicted phases of these elements, in the same method. Most of those were relaxed by a learned potential and then loosely by DFT, which in a few left the potential's cell as it was. Unlike the crystal, the competing phases and elements weren't searched for opposed orders of spins that no one atom holds, which could lower some of them.", "The states at the Fermi level are averaged over about 0.1 eV. Its bands overlap so little that this average may be what gives it most of them, so they and the Sommerfeld coefficient are only rough.", "Another order lies about as low in the rougher runs, and the net moment is small, so the kind of order isn't decided.", "Through its 5 Br, Y1 shares edges with 4 Y, and corners with 5 Y (Y–Br–Y 77 to 177°). Through its 4 Br, Y2 shares an edge with 1 Y, and corners with 9 Y (Y–Br–Y 77 to 180°). That count leaves out Rh.", "Each spin is spread over several atoms or lies between them. The spin density's absolute value adds up to 1.22 μB per formula unit, and the moments within atomic spheres, without their signs, to 0.21. The state that counts as parallel spins has a net moment of 1.01 μB per formula unit.", "In its magnetic order, a distortion shifts atoms by up to 0.01 Å, which is averaged out in the structure that is given.", "It has no gap, as the valence and conduction bands overlap, by at least 0.16 eV.", "Another opposed order of its spins, which wasn't relaxed, may lie as low, and would have somewhat different moments and bands."], "on_the_method": {"known_error": "On compounds with a large volume per atom in our tests, it missed measured formation enthalpies by 0.06 eV per atom and volumes by 1.7% on average. Its competing phases and elements may have used any of our builds. Put on one zero, their energies agreed within 0.13 meV per atom in nine of ten, but about one magnetic run in fifty ended in another state."}}, "run_times": {"relaxation_and_ground_state": ["The learned potential PET-MAD, first guess at the structure, which DFT may not use (10 atoms): 13 s on 4 vCPUs (Intel Xeon).", "r²SCAN+rVV10 single point, 2 runs (10 atoms): 8 s (80 k-points, light settings) and 22 s (36 k-points, spin-polarised) on 4 vCPUs (Intel Xeon).", "r²SCAN+rVV10 single point, 8 runs: from 9 s (10 atoms, 80 k-points, spin-polarised, light settings) to 68 s (20 atoms, 40 k-points, spin-polarised, light settings) on 16 vCPUs, summing to 3.4 min.", "r²SCAN+rVV10 relaxation, 2 runs (10 atoms, 144 k-points, 6 steps): 9 s and 18 s (spin-polarised) on 16 vCPUs (AMD EPYC).", "r²SCAN+rVV10 single point, 17 runs (spin-polarised, light settings): from 23 s (10 atoms, 60 k-points) to 4.3 min (20 atoms, 40 k-points) on 4 vCPUs (Intel Xeon), summing to 31 min.", "r²SCAN+rVV10 single point, 7 runs (20 atoms, spin-polarised): from 77 s to 17 min (both of those: 200 k-points) on 16 vCPUs (Intel Xeon), summing to 31 min.", "r²SCAN+rVV10 relaxation (20 atoms, 200 k-points, spin-polarised, 6 steps): 5.9 min on 16 vCPUs (Intel Xeon).", "r²SCAN+rVV10 single point with band energies, 3 runs (20 atoms, 200 k-points, spin-polarised): from 3.2 min (bands at 45 k-points) to 7.4 min (bands at 245 k-points) on 16 vCPUs (Intel Xeon), summing to 16 min.", "Together these used 17 vCPU-hours."]}}